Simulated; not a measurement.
{"material": "amorphous SiO₂/largely crystalline HfO₂ with an oxide layer of 75% Sm and 25% Zr", "family": "dipole layers between amorphous silica and largely crystalline hafnia", "design": {"dopant": "Zr", "codopant": "Sm", "share": 75}, "added_cations_1e14_per_cm2": {"Sm": 5.44, "Zr": 1.81}, "method": "Learned potentials made this structure. NEP89 quenched the two films, and PET-MAD relaxed them, and then, with every mass set to 25 u, melted the middle of the stack at 5000 K, held it at 3200 K for 4.5 ps, cooled it to 1400 K in 9 ps and then to 100 K, and relaxed it. r²SCAN in our DFT code at 500 eV (PAW, Γ point, dipole correction) then relaxed it for up to 12 steps, towards 0.12 eV/Å. Atoms tagged 0 stayed where the potentials put them, and those tagged 2 moved as one body. The undoped stacks' and crystalline oxides' values were calculated beforehand in our DFT code, with the same PAW files. A threshold shift is the vacuum step of a blank, which is the same stack with a layer of HfO₂, less this stack's. The learned potential is poor for open 4f shells, so it melted Y in place of Sm, and only the DFT relaxation tells the two apart. There Sm is trivalent, with its 4f electrons held in the core, so their levels are left out of the gap.", "check_against_measurements": "This method missed its check: for six elements, differences between mean shifts were 0.32 V off, where 0.25 was allowed and predicting no change gives 0.44. That supports a large change's direction, and not its size. The other quantities are unchecked. No measured shift was compared for Sm. No measured shift was compared for Zr.", "limits": "There is no silicon channel, gate metal or fixed charge, and the layer was put at the interface by hand. The potentials have no explicit long-range electrostatics. PET-MAD's energies favour large dipoles more than r²SCAN's do, so it probably exaggerates differences between layers. The slab's free faces can set its gap. The melt's height is fixed by an assumed volume for each oxide, which the added thickness mostly repeats.", "note": "This is one small glass. Its step scatters from glass to glass by 0.6 to 1.2 V, depending on the layer, so only the mean of many is a prediction. A state's shares are as our DFT code divides it among the atoms, and another division would give other shares.", "caution": "Some of these results are doubtful; see the notes after them.", "zero_of_the_shifts": "The blank only adds HfO₂ to HfO₂, which should shift nothing, yet its vacuum step lies 0.26 ± 0.05 V from that of the stack with no layer, for an unknown cause. So the zero of these shifts is unsure by about that much, and those from the blank were mostly more negative than the measured ones.", "threshold_shift_of_all_cells_V": {"mean": -0.406, "standard_error": 0.067, "cells": 128, "mean_from_the_stack_with_no_layer": -0.142}, "r2SCAN": {"vacuum_step_hafnia_less_silica_eV": -1.278, "slab_gap_eV": 4.209, "highest_filled_state_shares": {"O": 0.94, "Si": 0.01, "Hf": 0.01, "Sm": 0.04, "Zr": 0.0}, "lowest_empty_state_shares": {"O": 0.39, "Si": 0.0, "Hf": 0.61, "Sm": 0.0, "Zr": 0.0}, "threshold_shift_V": -0.399, "largest_force_left_eV_per_angstrom": 0.074, "dopants": {"Sm": {"effective_coordination_number": 5.65, "oxygen_bond_angstrom": 2.327, "share_of_its_oxygens_on_Si": 0.3, "share_of_its_oxygens_on_Hf": 0.7}, "Zr": {"effective_coordination_number": 5.56, "oxygen_bond_angstrom": 2.083, "share_of_its_oxygens_on_Si": 0.42, "share_of_its_oxygens_on_Hf": 0.58}}, "Si_O_Si_bridges": 43, "oxygens_on_one_Si": 10, "O_O_bonds": 0}, "structure_from_the_learned_potentials": {"cell_angstrom": [10.5, 10.5, 29.0], "elements": "O O O O Si O O Si Si Si O O Si O O O O Si Si O O O O O Si Si O Si O O O O O Si Si Si O Si Si Si Si O O O O O O Si O O O O O O O O O O Si Si Si O O Si O O Si O O O Si O O O Hf O O Hf O O O Hf O O Hf O Hf Hf O O O O Hf Hf Hf O O O Hf Hf O O O O O O O Hf Hf Hf Hf O O Hf Hf O O O O Hf O O Hf Hf O Hf O Hf O O O Hf O O O O O O Hf O O O O O O O Sm O O Sm Zr O O O Sm Sm Sm O O O Sm O O Zr O", "tags": "010010111110011101101110100110101000000001110010011010100001000001101110212112121222212221121112211222222211111112221111121121121212121222221211111111111111111111111", "positions_angstrom": [[6.782, 2.084, 7.263], [7.631, 8.287, 10.326], [2.41, 1.189, 8.061], [6.141, 0.869, 5.024], [0.976, 7.087, 10.834], [6.708, 7.78, 6.292], [2.459, 7.408, 10.263], [0.059, 2.023, 10.66], [10.106, 4.923, 9.522], [6.472, 8.688, 11.378], [2.747, 3.326, 12.347], [4.824, 8.987, 5.145], [7.979, 6.825, 6.71], [5.024, 2.113, 11.833], [4.67, 6.147, 9.676], [10.242, 7.889, 10.114], [10.348, 5.186, 7.945], [2.5, 0.474, 9.502], [8.76, 7.382, 9.619], [9.706, 1.882, 7.666], [1.514, 1.376, 10.422], [6.847, 8.001, 12.777], [8.748, 5.763, 9.926], [5.014, 4.557, 7.461], [5.294, 0.858, 10.887], [10.426, 5.354, 6.33], [1.465, 5.712, 5.878], [1.371, 3.152, 13.176], [2.069, 9.478, 9.1], [2.702, 5.34, 8.156], [10.102, 3.365, 9.9], [10.083, 3.88, 5.774], [0.127, 2.407, 12.286], [9.359, 0.531, 8.5], [7.016, 2.098, 5.651], [4.957, 0.007, 5.752], [5.346, 5.989, 5.202], [6.513, 0.741, 8.12], [1.21, 9.049, 7.784], [5.143, 7.518, 5.812], [9.977, 2.309, 6.12], [5.028, 8.345, 10.744], [9.174, 5.74, 16.54], [5.133, 4.631, 12.414], [9.336, 6.486, 5.835], [7.905, 10.429, 8.139], [3.872, 0.335, 10.32], [2.366, 6.455, 7.029], [0.948, 1.643, 5.785], [6.238, 10.289, 11.705], [6.141, 1.252, 9.579], [7.331, 5.355, 6.899], [1.039, 4.657, 13.782], [8.602, 1.874, 5.311], [4.015, 3.754, 9.981], [1.222, 7.476, 7.574], [6.362, 3.542, 5.25], [3.753, 7.246, 6.675], [2.174, 0.802, 6.465], [3.96, 7.144, 10.759], [5.979, 4.816, 6.18], [10.334, 9.829, 8.059], [5.356, 10.391, 7.349], [4.13, 4.898, 8.777], [1.809, 9.721, 6.436], [0.78, 5.512, 10.462], [4.271, 3.549, 11.636], [3.577, 0.885, 5.644], [9.502, 0.912, 10.093], [3.765, 6.813, 12.361], [7.846, 6.742, 16.48], [8.545, 7.534, 8.03], [7.599, 5.554, 22.15], [4.402, 4.364, 18.604], [2.347, 6.673, 22.446], [2.434, 6.818, 20.288], [7.918, 9.818, 18.897], [9.349, 1.421, 22.448], [0.146, 9.526, 18.643], [7.597, 8.08, 21.958], [5.724, 9.352, 20.058], [4.097, 4.089, 23.546], [4.089, 2.833, 21.963], [5.848, 8.046, 23.909], [2.347, 1.424, 22.448], [6.45, 6.072, 15.966], [5.85, 6.672, 22.441], [4.097, 9.338, 23.544], [2.35, 5.239, 23.976], [9.339, 1.613, 20.21], [9.501, 0.335, 16.343], [0.594, 8.079, 21.96], [7.359, 8.141, 19.862], [2.317, 0.196, 18.376], [3.945, 2.843, 19.809], [5.851, 5.237, 23.97], [0.596, 2.83, 21.965], [1.943, 9.822, 16.628], [7.249, 2.164, 15.97], [5.849, 1.422, 22.446], [9.348, 2.794, 23.918], [2.345, 8.046, 23.916], [5.848, 10.486, 23.973], [2.349, 10.488, 23.974], [4.097, 0.307, 22.154], [7.597, 2.83, 21.962], [10.244, 9.866, 14.062], [9.82, 1.183, 14.501], [7.725, 3.03, 19.825], [0.604, 2.93, 19.835], [4.154, 8.086, 19.691], [3.912, 5.943, 14.983], [3.877, 1.52, 18.31], [0.598, 9.335, 23.545], [7.598, 9.334, 23.543], [9.349, 10.484, 23.975], [8.256, 8.066, 15.628], [5.115, 8.482, 14.786], [5.804, 6.866, 20.292], [9.381, 0.555, 18.325], [9.316, 7.115, 20.258], [7.599, 0.305, 22.156], [2.305, 5.458, 18.536], [4.677, 4.917, 16.65], [9.347, 8.043, 23.912], [0.772, 8.092, 19.856], [7.729, 1.926, 18.052], [7.6, 4.088, 23.543], [5.873, 2.027, 20.192], [9.347, 5.237, 23.972], [2.421, 9.315, 19.876], [0.599, 4.086, 23.549], [2.279, 1.595, 20.338], [5.847, 2.797, 23.914], [9.446, 4.165, 20.251], [0.599, 0.303, 22.155], [0.6, 5.552, 22.156], [2.347, 2.797, 23.92], [9.35, 6.671, 22.443], [4.089, 8.082, 21.96], [9.157, 2.9, 15.676], [4.097, 5.556, 22.155], [4.172, 9.404, 18.041], [0.386, 4.304, 18.216], [7.776, 7.158, 18.084], [7.509, 4.581, 18.691], [3.554, 8.293, 16.206], [1.153, 2.297, 14.547], [7.823, 1.19, 14.212], [0.042, 8.825, 15.876], [9.258, 5.58, 18.732], [3.808, 6.809, 17.922], [2.266, 4.101, 20.018], [6.368, 0.394, 16.289], [6.929, 9.569, 14.563], [5.848, 0.35, 18.439], [0.391, 4.116, 16.005], [0.717, 1.613, 18.259], [0.709, 6.808, 18.326], [1.654, 7.444, 15.201], [5.601, 6.393, 13.706], [2.571, 4.595, 16.725], [0.996, 7.267, 12.42], [2.213, 6.347, 13.709], [5.701, 3.386, 15.965]]}, "structure_after_r2SCAN": {"cell_angstrom": [10.5, 10.5, 29.0], "elements": "O O O O Si O O Si Si Si O O Si O O O O Si Si O O O O O Si Si O Si O O O O O Si Si Si O Si Si Si Si O O O O O O Si O O O O O O O O O O Si Si Si O O Si O O Si O O O Si O O O Hf O O Hf O O O Hf O O Hf O Hf Hf O O O O Hf Hf Hf O O O Hf Hf O O O O O O O Hf Hf Hf Hf O O Hf Hf O O O O Hf O O Hf Hf O Hf O Hf O O O Hf O O O O O O Hf O O O O O O O Sm O O Sm Zr O O O Sm Sm Sm O O O Sm O O Zr O", "tags": "010010111110011101101110100110101000000001110010011010100001000001101110212112121222212221121112211222222211111112221111121121121212121222221211111111111111111111111", "positions_angstrom": [[6.782, 2.084, 7.263], [7.745, 8.407, 10.273], [2.41, 1.189, 8.061], [6.141, 0.869, 5.024], [1.053, 7.099, 10.752], [6.708, 7.78, 6.292], [2.534, 7.39, 10.165], [0.01, 2.02, 10.628], [10.118, 4.94, 9.524], [6.516, 8.676, 11.276], [2.681, 3.169, 12.246], [4.824, 8.987, 5.145], [7.979, 6.825, 6.71], [5.021, 2.087, 11.812], [4.729, 6.102, 9.673], [10.326, 7.9, 10.03], [10.348, 5.186, 7.945], [2.481, 0.472, 9.5], [8.822, 7.419, 9.604], [9.706, 1.882, 7.666], [1.459, 1.363, 10.383], [6.884, 7.904, 12.618], [8.787, 5.81, 9.962], [5.014, 4.557, 7.461], [5.278, 0.823, 10.885], [10.426, 5.354, 6.33], [1.465, 5.712, 5.878], [1.32, 3.077, 13.099], [2.069, 9.475, 9.096], [2.702, 5.34, 8.156], [10.074, 3.384, 9.9], [10.083, 3.88, 5.774], [0.047, 2.366, 12.246], [9.359, 0.531, 8.5], [7.016, 2.098, 5.651], [4.957, 0.007, 5.752], [5.346, 5.989, 5.202], [6.513, 0.741, 8.12], [1.21, 9.049, 7.784], [5.143, 7.518, 5.812], [9.977, 2.309, 6.12], [5.104, 8.35, 10.568], [9.032, 5.681, 16.482], [4.975, 4.587, 12.366], [9.336, 6.486, 5.835], [7.905, 10.429, 8.139], [3.838, 0.326, 10.341], [2.366, 6.455, 7.029], [0.948, 1.643, 5.785], [6.22, 10.251, 11.711], [6.126, 1.219, 9.583], [7.331, 5.355, 6.899], [1.026, 4.615, 13.602], [8.602, 1.874, 5.311], [3.969, 3.71, 9.927], [1.222, 7.476, 7.574], [6.362, 3.542, 5.25], [3.753, 7.246, 6.675], [2.174, 0.802, 6.465], [4.026, 7.158, 10.701], [5.979, 4.816, 6.18], [10.334, 9.829, 8.059], [5.356, 10.391, 7.349], [4.13, 4.898, 8.777], [1.809, 9.721, 6.436], [0.833, 5.516, 10.419], [4.191, 3.473, 11.574], [3.577, 0.885, 5.644], [9.448, 0.915, 10.087], [3.824, 6.881, 12.297], [7.712, 6.676, 16.459], [8.545, 7.534, 8.03], [7.446, 5.424, 22.065], [4.269, 4.248, 18.561], [2.194, 6.543, 22.362], [2.276, 6.7, 20.209], [7.81, 9.713, 18.864], [9.196, 1.291, 22.363], [0.017, 9.408, 18.499], [7.444, 7.95, 21.873], [5.574, 9.23, 19.982], [3.944, 3.959, 23.462], [3.936, 2.702, 21.879], [5.694, 7.915, 23.825], [2.194, 1.294, 22.363], [6.309, 6.007, 16.007], [5.696, 6.541, 22.357], [3.943, 9.208, 23.46], [2.197, 5.109, 23.892], [9.191, 1.504, 20.13], [9.303, 0.286, 16.258], [0.441, 7.949, 21.876], [7.209, 8.042, 19.808], [2.155, 0.079, 18.276], [3.787, 2.72, 19.733], [5.697, 5.107, 23.886], [0.442, 2.7, 21.881], [1.823, 9.782, 16.484], [7.16, 2.14, 15.882], [5.695, 1.292, 22.362], [9.195, 2.664, 23.834], [2.192, 7.916, 23.831], [5.694, 10.356, 23.888], [2.195, 10.358, 23.89], [3.944, 0.177, 22.07], [7.444, 2.699, 21.878], [9.911, 9.81, 13.977], [9.724, 1.173, 14.445], [7.579, 2.928, 19.747], [0.461, 2.813, 19.756], [4.005, 7.976, 19.618], [3.842, 5.907, 14.929], [3.678, 1.44, 18.21], [0.444, 9.205, 23.461], [7.445, 9.204, 23.459], [9.195, 10.354, 23.89], [8.097, 7.952, 15.55], [5.115, 8.425, 14.634], [5.661, 6.747, 20.21], [9.239, 0.46, 18.24], [9.187, 6.992, 20.184], [7.445, 0.175, 22.072], [2.188, 5.348, 18.496], [4.569, 4.852, 16.63], [9.194, 7.913, 23.828], [0.62, 7.984, 19.754], [7.621, 1.858, 17.97], [7.446, 3.958, 23.458], [5.725, 1.928, 20.106], [9.193, 5.107, 23.888], [2.258, 9.195, 19.791], [0.445, 3.956, 23.465], [2.12, 1.468, 20.259], [5.693, 2.667, 23.83], [9.299, 4.057, 20.18], [0.445, 0.173, 22.07], [0.446, 5.422, 22.072], [2.193, 2.666, 23.835], [9.196, 6.541, 22.359], [3.936, 7.952, 21.876], [9.09, 2.848, 15.644], [3.943, 5.426, 22.071], [3.992, 9.303, 17.981], [0.279, 4.224, 18.176], [7.672, 7.082, 18.046], [7.37, 4.492, 18.618], [3.498, 8.206, 16.062], [1.09, 2.257, 14.48], [7.759, 1.305, 14.077], [-0.104, 8.688, 15.825], [9.124, 5.468, 18.681], [3.72, 6.692, 17.875], [2.127, 3.977, 19.96], [6.271, 0.384, 16.124], [6.974, 9.586, 14.357], [5.711, 0.272, 18.317], [0.306, 4.191, 15.888], [0.564, 1.505, 18.182], [0.6, 6.72, 18.213], [1.521, 7.263, 15.085], [5.677, 6.302, 13.678], [2.49, 4.521, 16.67], [1.062, 7.31, 12.33], [2.233, 6.278, 13.578], [5.612, 3.356, 15.893]]}, "notes_on_the_results": {"known_limit": "Where our DFT code holds a lanthanide's 4f shell in the core, it uses pslibrary's PAW files with an added f projector. That projector was set by agreement with VASP, so a repeat in VASP isn't wholly independent. "}, "run_times": ["melt and quench of 2 cells with the learned potential PET-MAD, 64 runs (165 atoms): 2,221 to 6,675 s each on 4 vCPUs (AMD EPYC, Intel Xeon).", "r²SCAN relaxation in our DFT code, 128 runs (165 atoms): 161 to 1,222 s each on 16 vCPUs (AMD EPYC, Intel Xeon).", "HSE06 single point in our DFT code, 4 runs (165 atoms): 526 to 1,057 s each on 16 vCPUs (AMD EPYC, Intel Xeon)."]}